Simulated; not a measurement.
{"formula": "Mg2MnPt3", "space_group": "Cmmm", "property": "plasma frequency and Fermi velocity", "method": {"name": "r²SCAN", "program": "The DFT code and BoltzTraP2 26.3.1", "known_error": "In our tests on 28 metals, its plasma frequencies missed the measured ones by 13% in the median and were mostly too high, most of all in the magnets Fe and FeSn, at 1.7 and 2.6 times the measured."}, "notes": ["BoltzTraP2 interpolated the bands from 720 irreducible k-points. The sums over the Fermi surface are at 300 K, without spin–orbit coupling. The plasma frequency is Drude's, unscreened. All electrons are taken to have one mean free path λ, which isn't calculated. Correlations that make electrons heavier are left out.", "These are the figures of the magnetic order that is given, and can change much with that order.", "The remaining notes are on the crystal's structure and ground state.", "r²SCAN can give a metal moments that are too large, or that the real one lacks, and can choose the wrong order."], "values": {"plasma_frequency_eV": 4.68, "rms_fermi_velocity_1e5_m_per_s": 7.66, "resistivity_times_mean_free_path_1e-16_ohm_m2": 18.0, "lowest_plasma_frequency_eV": 3.83, "highest_plasma_frequency_eV": 5.74, "resistivity_times_mean_free_path_along_best_axis_1e-16_ohm_m2": 12.6, "resistivity_times_mean_free_path_along_worst_axis_1e-16_ohm_m2": 25.7}, "structure": {"cell": {"a": 4.15, "b": 12.466, "c": 7.077}, "sites": [["Mg", "2a", 0, 0, 0], ["Mg", "2d", 0, 0, 0.5], ["Mg", "4i", 0, 0.3336, 0], ["Mn", "4j", 0, 0.3308, 0.5], ["Pt", "4l", 0, 0.5, 0.2539], ["Pt", "8n", 0, 0.1674, 0.2531]], "relaxed_in": "r²SCAN", "starting_structure": "a calculated one from the Alexandria database"}, "ground_state": {"method": "r²SCAN", "program": "dft", "energy_above_hull_meV_per_atom": 18, "magnetic_order": "antiferromagnetic"}, "notes_on_the_results": {"notes": ["The plasma frequency is 5.74 eV along c, 4.23 along a and 3.83 along b, with a root mean square of 4.68. On their own k-mesh, these sums have 0.22 states per eV and atom at the Fermi level.", "The resistivity times λ is 12.6 × 10⁻¹⁶ Ω m² along c, 20.8 along a and 25.7 along b, with a harmonic mean of 18.0."]}, "run_times": {"this_property": ["r²SCAN single point with band energies, 13 runs (24 atoms, 240 k-points, spin-polarised): from 38 s (bands at 48 k-points) to 92 s (bands at 240 k-points) on 16 vCPUs, summing to 16 min.", "BoltzTraP2, band interpolation and Boltzmann transport, 4 runs (24 atoms): from 9 s (18 bands, 48 irreducible k-points) to 15 s (20 bands, 720 irreducible k-points) on 4 vCPUs (AMD EPYC), summing to 47 s.", "Together these used 4.4 vCPU-hours."]}}